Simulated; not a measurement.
{"material": "amorphous Ta₆₇N₃₃", "nominal_atomic_percent": {"N": 33.0, "Ta": 67.0}, "how_its_cells_were_made": "The learned potential PET-MAD-S 1.6 cooled 6 melts of about 100 atoms (starting temperature 4400 to 4500 K) at 98 to 300 K/ps, with its pressure corrected to DFT's, to 45% of their starting temperature, and then to 300 K in a few ps. VASP, in r²SCAN at one k-point, without spin, then relaxed each glass's atoms and volume at 0 K. Springs keep nitrogen atoms from pairing while a cell is hot, so a real melt might lose that nitrogen as gas. So fast a quench leaves more disorder than a real glass has, and the composition may really crystallise or unmix.", "cell": "Number 5 of 6. One cell's values scatter about the glass's.", "atoms_in_the_cell": {"N": 33, "Ta": 67}, "structure": {"method": "A learned potential's quench, relaxed in r²SCAN by VASP.", "cubic_cell_side_angstrom": 11.29, "positions_angstrom": {"N": [[2.05, 7.22, 11.25], [1.71, 9.16, 7.07], [5.77, 2.96, 4.79], [10.31, 9.71, 7.26], [10.74, 6.13, 0.61], [4.18, 5.32, 9.79], [10.2, 8.08, 5.16], [6.57, 8.62, 2.87], [7.39, 7.34, 8.52], [7.67, 6.15, 1.71], [1.7, 6.73, 5.97], [9.72, 4.37, 4.33], [0.14, 6.56, 3.33], [4.34, 6.07, 7.02], [10.85, 10.7, 3.3], [6.57, 9.42, 0.34], [2.45, 1.52, 5.23], [1.64, 5.44, 8.6], [7.57, 7.88, 5.58], [10.23, 4.89, 9.61], [8.94, 0.15, 1.22], [4.04, 8.9, 8.45], [7.06, 5.36, 5.46], [6.84, 2.36, 0.69], [9.64, 4.01, 1.35], [10.61, 5.83, 6.86], [7.53, 2.3, 8.14], [6.62, 9.72, 8.65], [2.06, 4.41, 0.37], [3.56, 0.36, 7.36], [2.91, 1.83, 10.89], [8.12, 1.84, 4.61], [3.46, 10.12, 2.37]], "Ta": [[8.69, 5.34, 11.19], [4.62, 3.34, 3.07], [3.36, 7.89, 6.67], [10.85, 3.11, 2.82], [6.1, 7.39, 0.99], [10.6, 8.99, 9.1], [5.05, 9.72, 10.17], [7.51, 4.14, 7.23], [1.9, 7.45, 4.04], [5.02, 4.8, 5.42], [10.59, 0.49, 7.69], [7.62, 3.74, 4.25], [9.38, 2.73, 9.17], [2.9, 11.13, 0.48], [0.87, 1.33, 10.06], [6.31, 6.81, 6.88], [7.78, 8.6, 10.13], [2.08, 2.65, 1.51], [5.41, 10.21, 2.0], [7.3, 9.68, 4.65], [4.12, 6.06, 3.09], [1.19, 9.23, 11.1], [4.77, 1.89, 0.82], [10.12, 10.29, 5.33], [0.24, 5.27, 5.0], [2.35, 10.24, 8.71], [6.93, 0.3, 0.19], [4.16, 1.32, 9.26], [11.27, 0.44, 1.43], [6.62, 2.95, 9.96], [9.66, 11.04, 10.5], [4.39, 1.93, 5.97], [0.08, 7.85, 6.73], [0.02, 4.04, 7.86], [8.2, 9.55, 1.74], [2.51, 4.95, 6.8], [6.61, 4.27, 1.49], [3.37, 0.75, 3.35], [6.18, 0.98, 4.05], [3.3, 8.14, 1.41], [4.08, 4.96, 0.56], [7.31, 0.34, 8.95], [0.59, 1.0, 4.4], [6.93, 6.73, 3.66], [9.03, 0.59, 3.3], [2.51, 3.78, 9.64], [11.23, 3.99, 11.23], [4.38, 9.1, 4.32], [1.34, 5.95, 1.66], [0.58, 6.42, 9.97], [8.2, 9.1, 7.38], [4.76, 4.03, 8.15], [2.2, 3.48, 4.35], [8.92, 2.26, 0.66], [9.58, 5.72, 2.63], [9.18, 6.23, 8.41], [5.26, 10.3, 7.13], [2.43, 10.61, 5.84], [6.28, 5.95, 9.73], [7.86, 0.86, 6.41], [3.64, 7.32, 9.83], [10.1, 8.08, 0.4], [1.54, 9.96, 3.01], [9.99, 2.59, 5.6], [8.98, 6.34, 5.54], [1.89, 1.88, 7.31], [10.49, 8.49, 3.21]]}}, "density": {"method": "The volume that VASP's r²SCAN gave after the learned potential's quench.", "known_error": "Against 31 measured amorphous metals it was 3% high on average, and its root-mean-square error in a change was 9%.", "g_per_cm3": 14.5}, "resistivity": {"method": "Calculated by the Kubo–Greenwood formula, in r²SCAN without spin, by our plane-wave PAW DFT code, at 500 eV on a shifted 3×3×3 mesh. The formula's delta function is broadened to a half-width of 0.1 eV at 1/e of its height. The conductivity is averaged over the axes. The structure is VASP's relaxed one, with no thermal motion, so the temperature enters only by the Fermi function. Spin–orbit coupling, localisation beyond the cell, and a real sample's impurities, voids and surfaces are left out.", "known_error": "It narrowly missed our bar on 93 measured amorphous metals with under 40% of Mn, Fe and Co. It was about 10% low on average, and the root-mean-square error of the logarithm was 26% (32% among films), against 53% for one constant. By a split made afterwards, the 71 that are based on transition metals give 21% against 28%, with 83% of clearly different pairs in the right order, where our bar is 85%. All ten that measure over 300 µΩ cm came out at 0.4 to 0.7 of that. Only one of the 93 held nitrogen, and none was a boride or phosphide of an early transition metal.", "cautions": ["Some of these results are doubtful; see the notes after them."], "at_300_k_microohm_cm": 229.0, "at_other_broadenings_microohm_cm": {"0.05 eV": 266.0, "0.2 eV": 219.0, "0.4 eV": 203.0}, "notes_on_the_results": {"cautions": ["In this cell, the program found no broadening at which the conductivity is level at 300 K.", "The ten checked alloys that were calculated at over 200 µΩ cm came out at 0.5 to 1.4 of their measured values, and mostly too low."]}}, "density_of_states": {"method": "Our sums over the same levels, in r²SCAN without spin, by our plane-wave PAW DFT code, each broadened by exp(−x²/s²) with s = 0.15 eV, and counting both spins.", "known_error": "It wasn't checked against measurements. A measured Sommerfeld coefficient is larger than the bare one, by the electrons' coupling to vibrations and spins.", "at_the_fermi_level_per_ev_and_atom": 0.43}, "run_times": ["r²SCAN ground state and Kubo–Greenwood sums in our DFT code (100 atoms): 192 s on 16 vCPUs (AMD EPYC)."]}